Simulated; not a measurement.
{"formula": "AgInTeS4", "space_group": "Imma", "property": "infrared spectrum", "method": {"name": "r²SCAN, from the harmonic vibrations at Γ and the Born charges", "program": "dft", "known_error": "In our tests of r²SCAN on 200 measured infrared and Raman lines of 41 crystals, half of the frequencies were within 1.6% and nine in ten within 7%, soft ones worst, but no intensity was compared with a measurement."}, "notes": ["By symmetry, the optical modes are 5Ag + 2B1g + 4B2g + 4B3g, seen in Raman spectra alone; 8B1u + 6B2u + 6B3u, seen in infrared spectra alone; and 4Au, seen in neither.", "Only a few kinds of bond are examined in naming a mode's motion, so it may also stretch others.", "The lines are at their harmonic, transverse frequencies, and a negative one is imaginary. Stability away from Γ wasn't calculated. Intensities are areas, averaged over directions and for a mole of the formula as it's written. A relative one has the largest as 100, and is null where symmetry forbids the line. Brackets give the direction of the field that is absorbed. Only the main shares of the kinetic energy are given.", "The values leave out spin–orbit coupling.", "The remaining notes are on the crystal's structure and ground state.", "r²SCAN puts Cu's and Ag's filled d levels too high, so such a compound's gap is typically 0.6 to 1.1 eV too narrow, and can close."], "caution": "Some of these results are doubtful; see the notes after them.", "values": {"infrared_active_lines": 20, "strongest_line_cm-1": null, "as_calculated_for_the_unstable_structure": {"strongest_line_cm-1": null, "its_intensity_km_per_mol": null, "total_intensity_km_per_mol": 4215, "highest_polar_longitudinal_frequency_cm-1": 320, "lines": [{"frequency_cm-1": -99, "symmetry": "Au", "relative_intensity": null, "raman_active": false, "kinetic_energy": "S 60%, Te 40%"}, {"frequency_cm-1": -25, "symmetry": "B2u (∥ b)", "relative_intensity": 100, "raman_active": false, "kinetic_energy": "Te 53%, S 44%"}, {"frequency_cm-1": 47, "symmetry": "B3u (∥ a)", "relative_intensity": 0, "raman_active": false, "kinetic_energy": "In 59%, Te 19%"}, {"frequency_cm-1": 56, "symmetry": "B2u (∥ b)", "relative_intensity": 0, "raman_active": false, "kinetic_energy": "Te 62%, In 23%"}, {"frequency_cm-1": 56, "symmetry": "B3u (∥ a)", "relative_intensity": 0, "raman_active": false, "kinetic_energy": "Ag 52%, In 36%"}, {"frequency_cm-1": 57, "symmetry": "Au", "relative_intensity": null, "raman_active": false, "kinetic_energy": "In 56%, Te 23%, S 21%"}, {"frequency_cm-1": 62, "symmetry": "B2g", "relative_intensity": null, "raman_active": true, "kinetic_energy": "Ag 97%"}, {"frequency_cm-1": 63, "symmetry": "B1u (∥ c)", "relative_intensity": 0, "raman_active": false, "kinetic_energy": "Ag 54%, In 19%, Te 19%"}, {"frequency_cm-1": 72, "symmetry": "Ag", "relative_intensity": null, "raman_active": true, "kinetic_energy": "Ag 96%"}, {"frequency_cm-1": 74, "symmetry": "B2u (∥ b)", "relative_intensity": 15, "raman_active": false, "kinetic_energy": "Ag 53%, S 35%"}, {"frequency_cm-1": 77, "symmetry": "B3g", "relative_intensity": null, "raman_active": true, "kinetic_energy": "Ag 95%"}, {"frequency_cm-1": 81, "symmetry": "B1u (∥ c)", "relative_intensity": 0, "raman_active": false, "kinetic_energy": "In 61%, Te 34%"}, {"frequency_cm-1": 95, "symmetry": "Au", "relative_intensity": null, "raman_active": false, "kinetic_energy": "Te 37%, In 34%, S 29%"}, {"frequency_cm-1": 125, "symmetry": "B3u (∥ a)", "relative_intensity": 6, "raman_active": false, "kinetic_energy": "In 50%, Te 18%, S 17%"}, {"frequency_cm-1": 132, "symmetry": "B1u (∥ c)", "relative_intensity": 28, "raman_active": false, "kinetic_energy": "In 41%, S 25%, Te 17%"}, {"frequency_cm-1": 134, "symmetry": "B2u (∥ b)", "relative_intensity": 7, "raman_active": false, "kinetic_energy": "S 70%, In 26%"}, {"frequency_cm-1": 160, "symmetry": "B1u (∥ c)", "relative_intensity": 14, "raman_active": false, "kinetic_energy": "S 47%, Te 29%, In 21%"}, {"frequency_cm-1": 161, "symmetry": "B2u (∥ b)", "relative_intensity": 0, "raman_active": false, "kinetic_energy": "Te 41%, S 31%"}, {"frequency_cm-1": 168, "symmetry": "B1g", "relative_intensity": null, "raman_active": true, "kinetic_energy": "S 100%", "motion": "stretches In–S"}, {"frequency_cm-1": 171, "symmetry": "B2g", "relative_intensity": null, "raman_active": true, "kinetic_energy": "S 99%", "motion": "stretches In–S"}, {"frequency_cm-1": 195, "symmetry": "B3u (∥ a)", "relative_intensity": 2, "raman_active": false, "kinetic_energy": "S 81%", "motion": "stretches In–S"}, {"frequency_cm-1": 197, "symmetry": "Ag", "relative_intensity": null, "raman_active": true, "kinetic_energy": "S 99%", "motion": "stretches In–S"}, {"frequency_cm-1": 201, "symmetry": "B1u (∥ c)", "relative_intensity": 13, "raman_active": false, "kinetic_energy": "Te 50%, S 32%, In 17%"}, {"frequency_cm-1": 202, "symmetry": "B3g", "relative_intensity": null, "raman_active": true, "kinetic_energy": "S 99%"}, {"frequency_cm-1": 209, "symmetry": "B1u (∥ c)", "relative_intensity": 12, "raman_active": false, "kinetic_energy": "S 87%"}, {"frequency_cm-1": 222, "symmetry": "B3u (∥ a)", "relative_intensity": 26, "raman_active": false, "kinetic_energy": "S 72%, In 21%", "motion": "stretches In–S"}, {"frequency_cm-1": 224, "symmetry": "B1g", "relative_intensity": null, "raman_active": true, "kinetic_energy": "S 100%"}, {"frequency_cm-1": 227, "symmetry": "B3g", "relative_intensity": null, "raman_active": true, "kinetic_energy": "S 98%"}, {"frequency_cm-1": 234, "symmetry": "B2g", "relative_intensity": null, "raman_active": true, "kinetic_energy": "S 99%"}, {"frequency_cm-1": 234, "symmetry": "Ag", "relative_intensity": null, "raman_active": true, "kinetic_energy": "S 99%"}, {"frequency_cm-1": 252, "symmetry": "Au", "relative_intensity": null, "raman_active": false, "kinetic_energy": "S 90%", "motion": "stretches In–S"}, {"frequency_cm-1": 277, "symmetry": "B2g", "relative_intensity": null, "raman_active": true, "kinetic_energy": "S 99%", "motion": "stretches In–S and Ag–S"}, {"frequency_cm-1": 280, "symmetry": "B1u (∥ c)", "relative_intensity": 4, "raman_active": false, "kinetic_energy": "S 80%", "motion": "stretches Ag–S"}, {"frequency_cm-1": 281, "symmetry": "Ag", "relative_intensity": null, "raman_active": true, "kinetic_energy": "S 99%", "motion": "stretches Ag–S"}, {"frequency_cm-1": 282, "symmetry": "B3g", "relative_intensity": null, "raman_active": true, "kinetic_energy": "S 97%", "motion": "stretches Ag–S"}, {"frequency_cm-1": 287, "symmetry": "B3u (∥ a)", "relative_intensity": 5, "raman_active": false, "kinetic_energy": "S 79%, Te 15%", "motion": "stretches Ag–S"}, {"frequency_cm-1": 294, "symmetry": "B2u (∥ b)", "relative_intensity": 6, "raman_active": false, "kinetic_energy": "S 79%", "motion": "stretches Ag–S and In–S"}, {"frequency_cm-1": 317, "symmetry": "B1u (∥ c)", "relative_intensity": 1, "raman_active": false, "kinetic_energy": "S 91%", "motion": "stretches In–S and Ag–S"}, {"frequency_cm-1": 320, "symmetry": "Ag", "relative_intensity": null, "raman_active": true, "kinetic_energy": "S 100%", "motion": "stretches Ag–S and In–S"}]}}, "structure": {"cell": {"a": 7.687, "b": 7.766, "c": 11.108}, "sites": [["Ag", "4e", 0, 0.25, 0.6361], ["In", "4c", 0.25, 0.25, 0.25], ["Te", "4a", 0, 0, 0], ["S", "8h", 0, 0.0213, 0.2416], ["S", "8i", 0.2429, 0.25, 0.0088]], "relaxed_in": "r²SCAN", "starting_structure": "a calculated one from the Alexandria database"}, "ground_state": {"method": "r²SCAN", "program": "dft", "energy_above_hull_meV_per_atom": 35, "magnetic_order": "none"}, "notes_on_the_results": {"notes": ["The mode at 25i cm⁻¹ would give the strongest line if its frequency were real. No line or strength counts as a value, since the structure is unstable.", "The Born charges, as means over directions and each element's atoms, are 1.09 for Ag, 3.42 for In, 5.54 for Te and −2.51 for S. A line's dipole needn't follow from the mean Born charges, since their principal values run from 1.41 to 5.89 for In, from 2.61 to 9.47 for Te and from −4.70 to −1.05 for S.", "An imaginary frequency means that in r²SCAN the crystal would distort along that vibration. Moving the atoms along the vibration at 99i cm⁻¹ would lower the space group to I2_12_12_1."]}, "run_times": {"this_property": ["r²SCAN DFPT Γ-point phonons, permittivity and Born charges with their ground state (14 atoms, 72 k-points, further k-points of its own for the field's response): 1.7 min on 16 vCPUs (Intel Xeon)."]}}